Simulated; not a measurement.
{"formula": "Mg2C3", "space_group": "C2/m", "property": "surface energy and band edges", "of": {"face": "(0 1 0)", "termination": "Mg2C3, with Mg2C3 at 2.34 Å beneath it as cut"}, "method": {"name": "r²SCAN on a slab, with HSE06 for the band edges that are marked so", "program": "dft", "known_error": "In our tests on ten faces, ionisation energies were on average 0.4 eV off in HSE06 and 0.8 in r²SCAN, and up to 1.1 and 1.7 too low (MgO), and seven faces' affinities 0.3 and 0.4 eV off on average, and up to 0.9 and 1.2; the surface energy is untested."}, "notes": ["The cut breaks 17.3 Mg–C (2.36 Å) bonds per nm², for the two new faces together.", "The slab is bare and stoichiometric. A learned potential (PET-OMat) chose its cut and starting positions, from which r²SCAN relaxed it, with its middle held. A reconstruction may have been missed.", "The remaining notes are on the crystal's structure and ground state.", "The gap in r²SCAN is typically 20 to 30% too narrow, by our tests."], "caution": "The crystal's structure or ground state is in some doubt; see the notes after the results.", "structure": {"cell": {"a": 4.773, "b": 4.678, "c": 5.012, "beta": 104.31}, "sites": [["Mg", "4i", 0.3083, 0, 0.6984], ["C", "2a", 0, 0, 0], ["C", "4i", 0.1957, 0, 0.2386]], "relaxed_in": "r²SCAN", "starting_structure": "a calculated one from the Materials Cloud three-dimensional crystals database, as copied in the data set Massive Atomic Diversity", "slab": {"atoms": 45, "thickness_A": 21.1, "surface_cell": {"a": 4.77, "b": 5.01, "gamma": 75.7}}}, "values": {"surface_energy_J_per_m2": 0.77, "ionisation_energy_eV": 4.2, "electron_affinity_eV": 2.33, "ionisation_energy_hse06_eV": 4.49, "electron_affinity_hse06_eV": 2.19, "gap_at_face_eV": 1.86, "tensile_surface_stress_averaged_over_directions_N_per_m": 2.3, "outer_atoms_move_out_from_slab_middle_A": {"Mg": -0.06, "C": 0.05}}, "ground_state": {"method": "r²SCAN", "program": "dft", "energy_above_hull_meV_per_atom": 112, "magnetic_order": "none"}, "notes_on_the_results": {"notes": ["The remaining notes are on the crystal's structure and ground state.", "Another structure of this formula, one from the Materials Project in space group Pnnm, lies 53 meV per atom below the crystal."]}, "run_times": {"this_property": ["The learned potential PET-OMat, first guess at the structure, which DFT may not use (5 atoms): 12 s on 4 vCPUs (AMD EPYC).", "The learned potential PET-OMat, screening and relaxations of candidate slabs, 3 runs (at most 128 atoms): from 30 s (1 face) to 4.4 min (14 faces) on 16 vCPUs, summing to 5.6 min.", "r²SCAN relaxation in a fixed cell, 5 runs (cell with vacuum): from 9 s (25 atoms, 25 k-points, 3 steps) to 15 s (45 atoms, 16 k-points, 2 steps) on 16 vCPUs (AMD EPYC), summing to 60 s.", "r²SCAN relaxation in a fixed cell (15 atoms, 25 k-points, cell with vacuum, 7 steps): 13 s on 4 vCPUs (AMD EPYC).", "r²SCAN single point, 10 runs: from 4 s (5 atoms, 180 k-points) to 20 s (30 atoms, 25 k-points, cell with vacuum) on 4 vCPUs (AMD EPYC), summing to 1.8 min.", "r²SCAN single point, 2 runs (45 atoms, cell with vacuum): 11 s (25 k-points) and 11 s (20 k-points) on 16 vCPUs (AMD EPYC).", "r²SCAN single point with band energies, 3 runs (cell with vacuum): from 11 s (25 atoms, 36 k-points, bands at 43 k-points) to 24 s (45 atoms, 20 k-points, bands at 38 k-points) on 16 vCPUs (AMD EPYC), summing to 57 s.", "r²SCAN single point with band energies, 2 runs (5 atoms, bands at 1 k-point): 5 s (192 k-points) and 6 s (147 k-points) on 4 vCPUs (AMD EPYC).", "HSE06 single point with band energies (5 atoms, 192 k-points, bands at 5 k-points): 11 s on 16 vCPUs (AMD EPYC).", "HSE06 single point, 3 runs (cell with vacuum): from 31 s (15 atoms, 16 k-points) to 72 s (30 atoms, 9 k-points) on 16 vCPUs (AMD EPYC), summing to 2.9 min.", "Together these used 3.1 vCPU-hours.", "These runs were for 3 cuts of its faces together."]}}